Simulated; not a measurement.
{"material": "P4₂/n Zr₃Si(110) on P6₃/mmc Cd(0001)", "family": "joints between two conductors", "design": {"substrate": "Cd", "film": "Zr3Si", "fit": 1}, "method": "One abrupt interface between two stoichiometric slabs in vacuum, at 0 K, with the film strained to the substrate. Indices are on the axes of each space group's standard setting. Each crystal was relaxed beforehand in r²SCAN+rVV10 in VASP. The learned potential PET-MAD ranked its faces and endings, and with D3 chose the arrangement, and but for magnetic metals and some other magnets set the film's thinning and inner displacements and each slab's far face, which DFT holds as they are. r²SCAN+rVV10 in our DFT code (PAW, 480 eV, dipole correction) relaxed up to 6 Å on each side of the interface, and the same atoms of each slab alone, for up to three pairs of endings. The values are those of the pair with the highest work of separation less the cost of its two cuts, which is the potential's less what the bare slabs gain in DFT.", "check_against_measurements": {"summary": "The works were compared with published values for 30 pairs. The 6 pairs of solid elements, whose values rest on estimated surface energies, were 0.27 J/m² off (root mean square), but the 24 of a metal on a carbide, nitride or boride, mostly measured as liquid drops and then raised by 28% (the median by which the solid metals' calculated surface energies exceed their liquids' measured surface tensions), were 1.3 J/m² too high on average, and their differences hardly beat predicting none (1.15 against 1.26 J/m²). The work functions of 41 faces, nearly all of elements, were 0.31 eV off, and 0.11 eV too low on average. Works between other compounds, and the distance, are unchecked. About a fifth of the library was added after this comparison: most of its magnets, ordered alloys and semimetals, every crystal of over 24 atoms, and those with Pr, Nd or a noble gas.", "properties": {"work of separation": {"bar": "missed, with an error in a change of 1.18 J/m², against a bar of 0.45 and 1.44 for predicting no change", "least_change_taken_as_resolved": "1.45 J/m²"}, "contact potential": {"bar": "missed, with an error in a change of 0.41 eV, against a bar of 0.30 and 0.82 for predicting no change", "least_change_taken_as_resolved": "0.45 eV"}}}, "warnings": ["Only those faces of Zr₃Si that have small cells were tried, so it may have one of lower energy.", "Nothing tests how far the two crystals would react in time, or whether this interface could be grown. Other faces, endings or oxygen contents can give very different values."], "caution": "Some of these results are doubtful; see the notes after them.", "substrate": {"formula": "Cd", "space_group": "P6_3/mmc", "lattice_lengths_A": [2.981, 2.981, 5.549], "face": "(0001)", "cells_in_the_ending": 1, "outer_planes_before_relaxing": "Cd, Cd at 2.8 Å", "bare_work_function_eV": 3.85}, "film": {"formula": "Zr3Si", "space_group": "P4_2/n", "lattice_lengths_A": [11.0, 11.0, 5.432], "face": "(110)", "cells_in_the_ending": 1, "outer_planes_before_relaxing": "Zr₄, Zr₄ at 0.5 Å, Zr₂ at 1.8 Å, Si₂ at 2.3 Å", "on_the_relaxed_bare_face": "each element's outermost atom lies at a depth of 0.0 Å for Zr and 2.3 Å for Si", "note": "The lattice lengths are the unstrained crystal's, and the bare levels the strained film's.", "bare_work_function_eV": 3.77}, "fit": "1 cell of Zr₃Si(110) on 10 of Cd(0001), with [001] along [1-100], in 77.0 Å² and 114 atoms; the film is strained by −4.2% and −5.0% in the plane and +3.4% along its normal", "values": {"work_of_separation_J_per_m2": 2.39, "shortest_distance_across_A": 2.88, "contact_potential_eV": -0.07}, "standard_errors": {}, "definitions": {"work_of_separation_J_per_m2": "The energy to part the interface into two relaxed slabs, with the film still strained.", "shortest_distance_across_A": "The shortest distance between an atom of the substrate and one of the film.", "contact_potential_eV": "The film's work function less the substrate's, on the bare faces that join."}, "search": ["the learned potential PET-MAD, with D3's dispersion, relaxed 30 placings of 3 pairs of endings, and has a work of separation of 2.54 J/m² for this one", "Cd ends, before relaxing and in one cell of its face, in Cd, Cd at 2.8 Å", "Zr₃Si ends, before relaxing and in one cell of its face, in Zr₄, Zr₄ at 0.5 Å, Zr₂ at 1.8 Å, Si₂ at 2.3 Å"], "other_endings": ["in the same DFT with Zr₃Si ending in Zr₄, Zr₂Si₂ at 0.5 Å, Si₂ at 1.1 Å, Zr₂ at 1.6 Å, which ranks 0.35 J/m² behind: contact potential −0.60 eV and work of separation 2.11 J/m², with a bare work function of 3.25 eV for Zr₃Si and Si–Cd nearest across (its joined cell's furthest atom, of Cd, moved 1.46 Å; less sure, for a rearranged joined cell)", "in the same DFT with Zr₃Si ending in Zr₂, Si₂ at 0.5 Å, Zr₂Si₂ at 1.1 Å, Zr₄ at 1.6 Å, which ranks 0.42 J/m² behind: contact potential −0.44 eV and work of separation 1.98 J/m², with a bare work function of 3.41 eV for Zr₃Si and Si–Cd nearest across (its joined cell's furthest atom, of Cd, moved 1.01 Å; less sure, for a slab that may have changed form)"], "bonding": "shortest distance across 2.88 Å (Zr–Cd, the film's atom first); contacts within 1.17 times their covalent radii and 0.7 Å of both atoms' shortest: Zr–Cd 44.2 per nm² at 2.88–3.66 Å", "structure": {"cell_A": [[0.0, 5.163, 0.0], [-14.904, 0.0, 0.0], [0.0, 0.0, 40.96]], "symbols": "Cd Cd Cd Cd Cd Cd Cd Cd Cd Cd Cd Cd Cd Cd Cd Cd Cd Cd Cd Cd Cd Cd Cd Cd Cd Cd Cd Cd Cd Cd Cd Cd Cd Cd Cd Cd Cd Cd Cd Cd Cd Cd Cd Cd Cd Cd Cd Cd Cd Cd Zr Zr Si Si Zr Zr Si Si Zr Zr Zr Zr Zr Zr Zr Zr Si Si Zr Zr Si Si Zr Zr Zr Zr Zr Zr Zr Zr Zr Zr Zr Zr Si Si Zr Zr Si Si Zr Zr Zr Zr Zr Zr Zr Zr Si Si Zr Zr Si Si Zr Zr Zr Zr Zr Zr Zr Zr Zr Zr", "substrate_atoms": 50, "positions_from_the_learned_potential_A": [[-10.44, 0.86, 6.54], [-11.93, 1.72, 9.36], [-10.43, 0.86, 12.08], [-11.92, 1.71, 14.84], [-9.39, 1.44, 18.65], [-11.93, 3.44, 6.54], [-13.42, 4.3, 9.36], [-11.92, 3.44, 12.08], [-13.37, 4.31, 14.62], [-11.65, 3.14, 17.46], [-7.46, 0.86, 6.54], [-8.95, 1.72, 9.36], [-7.45, 0.86, 12.08], [-9.02, 1.73, 14.93], [-7.14, 0.88, 17.03], [-8.95, 3.44, 6.54], [-10.44, 4.3, 9.36], [-8.94, 3.44, 12.08], [-10.46, 4.32, 14.75], [-8.94, 3.87, 17.2], [-4.48, 0.86, 6.54], [-5.96, 1.72, 9.36], [-4.47, 0.86, 12.08], [-5.92, 1.77, 14.61], [-4.22, 0.73, 17.46], [-5.97, 3.44, 6.54], [-7.46, 4.3, 9.36], [-5.96, 3.44, 12.08], [-7.44, 4.3, 14.63], [-5.75, 3.4, 17.39], [-1.5, 0.86, 6.54], [-2.98, 1.72, 9.36], [-1.49, 0.86, 12.08], [-3.0, 1.74, 14.75], [-1.45, 1.11, 17.15], [-2.99, 3.44, 6.54], [-4.47, 4.3, 9.36], [-2.98, 3.44, 12.08], [-4.44, 4.32, 14.88], [-1.95, 3.84, 18.63], [-13.42, 0.86, 6.54], [-0.0, 1.72, 9.36], [-13.41, 0.86, 12.08], [-14.89, 1.67, 14.61], [-13.1, 0.65, 17.4], [-0.0, 3.44, 6.54], [-1.49, 4.3, 9.36], [-0.0, 3.44, 12.08], [-1.53, 4.26, 14.88], [-14.57, 3.33, 17.04], [-1.73, 4.02, 34.41], [-9.18, 1.49, 34.42], [-4.03, 2.7, 34.06], [-11.48, 2.81, 34.07], [-4.4, 0.13, 33.36], [-11.85, 0.22, 33.36], [-14.54, 0.12, 33.33], [-7.09, 0.22, 33.33], [-13.95, 2.74, 32.94], [-6.5, 2.77, 32.94], [-1.84, 1.5, 32.79], [-9.3, 4.01, 32.79], [-1.29, 4.06, 31.28], [-8.74, 1.46, 31.28], [-4.07, 2.89, 31.19], [-11.52, 2.62, 31.19], [-3.47, 0.36, 30.72], [-10.92, 5.15, 30.72], [-13.6, 0.34, 30.73], [-6.15, 0.02, 30.73], [-13.97, 2.95, 30.05], [-6.52, 2.57, 30.05], [-1.42, 1.62, 29.46], [-8.87, 3.89, 29.46], [-4.52, 1.5, 28.33], [-11.97, 4.01, 28.33], [-3.02, 4.2, 28.24], [-10.47, 1.32, 28.24], [-7.63, 1.32, 27.8], [-0.17, 4.2, 27.8], [-6.13, 4.02, 27.71], [-13.58, 1.51, 27.71], [-9.22, 3.9, 26.54], [-1.76, 1.61, 26.54], [-11.56, 2.57, 26.02], [-4.12, 2.94, 26.02], [-11.93, 0.04, 25.3], [-4.46, 0.32, 25.3], [-7.16, 0.01, 25.32], [-14.61, 0.34, 25.32], [-6.56, 2.64, 24.84], [-14.0, 2.87, 24.84], [-9.34, 1.45, 24.8], [-1.89, 4.06, 24.79], [-8.78, 4.07, 23.21], [-1.32, 1.44, 23.21], [-11.54, 2.85, 23.15], [-4.09, 2.65, 23.16], [-10.97, 0.32, 22.64], [-3.51, 0.01, 22.65], [-6.19, 0.35, 22.71], [-13.64, 0.01, 22.72], [-6.53, 2.98, 22.01], [-13.99, 2.55, 22.01], [-8.88, 1.63, 21.53], [-1.43, 3.9, 21.51], [-12.03, 1.47, 20.24], [-4.57, 4.06, 20.24], [-10.47, 4.05, 20.25], [-3.0, 1.39, 20.26], [-0.18, 1.28, 19.89], [-7.62, 4.33, 19.91], [-13.51, 3.99, 19.78], [-6.04, 1.56, 19.78]], "relaxed_positions_A": [[-10.44, 0.86, 6.54], [-11.93, 1.72, 9.36], [-10.43, 0.86, 12.08], [-11.9, 1.75, 14.84], [-9.39, 1.43, 18.75], [-11.93, 3.44, 6.54], [-13.42, 4.3, 9.36], [-11.92, 3.44, 12.08], [-13.36, 4.36, 14.63], [-11.66, 3.21, 17.51], [-7.46, 0.86, 6.54], [-8.95, 1.72, 9.36], [-7.45, 0.86, 12.08], [-8.98, 1.76, 14.81], [-7.19, 0.91, 17.05], [-8.95, 3.44, 6.54], [-10.44, 4.3, 9.36], [-8.94, 3.44, 12.08], [-10.45, 4.36, 14.74], [-8.93, 3.82, 17.22], [-4.48, 0.86, 6.54], [-5.96, 1.72, 9.36], [-4.47, 0.86, 12.08], [-5.9, 1.8, 14.62], [-4.2, 0.73, 17.52], [-5.97, 3.44, 6.54], [-7.46, 4.3, 9.36], [-5.96, 3.44, 12.08], [-7.43, 4.33, 14.63], [-5.75, 3.41, 17.44], [-1.5, 0.86, 6.54], [-2.98, 1.72, 9.36], [-1.49, 0.86, 12.08], [-2.99, 1.77, 14.75], [-1.43, 1.08, 17.18], [-2.99, 3.44, 6.54], [-4.47, 4.3, 9.36], [-2.98, 3.44, 12.08], [-4.44, 4.35, 14.87], [-1.93, 3.82, 18.74], [-13.42, 0.86, 6.54], [-0.0, 1.72, 9.36], [-13.41, 0.86, 12.08], [-14.89, 1.72, 14.61], [-13.14, 0.72, 17.45], [-0.0, 3.44, 6.54], [-1.49, 4.3, 9.36], [0.0, 3.44, 12.08], [-1.51, 4.31, 14.77], [-14.63, 3.38, 17.05], [-1.72, 3.98, 34.49], [-9.17, 1.45, 34.49], [-4.02, 2.66, 34.14], [-11.47, 2.77, 34.14], [-4.39, 0.09, 33.43], [-11.84, 0.18, 33.43], [-14.53, 0.08, 33.41], [-7.08, 0.18, 33.4], [-13.94, 2.71, 33.01], [-6.49, 2.73, 33.01], [-1.83, 1.46, 32.86], [-9.29, 3.97, 32.86], [-1.28, 4.02, 31.35], [-8.73, 1.42, 31.35], [-4.06, 2.85, 31.26], [-11.52, 2.58, 31.26], [-3.46, 0.32, 30.79], [-10.91, 5.12, 30.79], [-13.59, 0.3, 30.81], [-6.14, -0.02, 30.8], [-13.97, 2.91, 30.13], [-6.51, 2.53, 30.12], [-1.41, 1.58, 29.54], [-8.86, 3.86, 29.53], [-4.51, 1.47, 28.41], [-11.97, 3.97, 28.41], [-3.01, 4.16, 28.31], [-10.46, 1.28, 28.32], [-7.62, 1.28, 27.88], [-0.16, 4.16, 27.88], [-6.12, 3.98, 27.79], [-13.57, 1.47, 27.79], [-9.21, 3.86, 26.61], [-1.75, 1.57, 26.62], [-11.55, 2.53, 26.09], [-4.11, 2.9, 26.09], [-11.92, -0.0, 25.38], [-4.45, 0.28, 25.37], [-7.15, -0.03, 25.39], [-14.6, 0.3, 25.39], [-6.55, 2.6, 24.92], [-13.99, 2.83, 24.92], [-9.34, 1.4, 24.86], [-1.89, 4.03, 24.86], [-8.8, 4.03, 23.29], [-1.35, 1.41, 23.29], [-11.58, 2.83, 23.21], [-4.12, 2.61, 23.22], [-11.0, 0.29, 22.72], [-3.54, -0.02, 22.73], [-6.22, 0.28, 22.77], [-13.68, -0.01, 22.77], [-6.56, 2.92, 22.08], [-14.02, 2.52, 22.08], [-8.9, 1.57, 21.59], [-1.45, 3.86, 21.59], [-12.07, 1.41, 20.32], [-4.61, 4.01, 20.32], [-10.51, 4.0, 20.32], [-3.06, 1.37, 20.34], [-0.23, 1.23, 19.97], [-7.65, 4.25, 19.97], [-13.52, 3.95, 19.82], [-6.06, 1.5, 19.81]], "largest_force_eV_per_A": 0.029}, "notes_on_the_results": {"warnings": ["The joined cell has rearranged, moving an atom of Cd in Cd by 1.6 Å, and another search could end elsewhere.", "The crystals have begun to react or mix, and the values include that. These atoms have lost at least half of their shortest bonds to their own crystal, and are bonded to the other: 2 Cd of Cd (from Cd to Zr)."]}, "run_times": ["structure search with the learned potential PET-MAD and D3 (114 atoms): 244 s on 16 vCPUs (AMD EPYC).", "r²SCAN+rVV10 relaxation of a slab in our DFT code, 7 runs (50 to 114 atoms): 25 to 850 s each on 16 vCPUs (AMD EPYC, Intel Xeon).", "r²SCAN+rVV10 single point of a slab in our DFT code, 7 runs (50 to 114 atoms): 33 to 673 s each on 16 vCPUs (AMD EPYC, Intel Xeon)."]}